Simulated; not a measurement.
{"formula": "K2Pt(CN)6", "space_group": "P-31m", "property": "orbital make-up of the electronic states", "method": {"name": "r²SCAN, with Löwdin's projections of the states", "program": "our DFT code", "known_error": "In our tests on 61 crystals, our DFT code and VASP agreed within 0.05 eV on a centre and 1 point on a share nine times in ten, but another choice of orbitals often changes a share by 10 to 60% of itself, and typically moves a centre by 0.1 eV, or by 0.3 for an early metal's d and 0.7 for a metal's p."}, "notes": ["Our DFT code projects the states on free atoms' orbitals, made orthogonal by Löwdin's method, and our own script averages over energy, so counts and shares are approximate.", "A shell's centre is the mean energy of the middle 80% of its filled states, over all its element's atoms, and its marks are the means around their 10% and 90% points. Its count includes its share of the bonds, so a formally empty shell has one too.", "What a shell has below the lowest energy that is counted, as in the 2s bands of N, O and F, is left out, so its count can be short.", "Energies are from the valence-band top, and states are counted down to −12 eV, or −17 for K 3p. A shell may have gaps between its marks, so its centre is a mean and needn't be a level. Weight in a distant band can pull a mark far out, and the centre too.", "The shares of the highest filled and the lowest empty state are means over any states that are degenerate with them. Those within 0.3 eV can differ, since a flatter band nearby can outweigh that state.", "These states are calculated without spin–orbit coupling, which would split Pt 5d.", "The remaining notes are on the crystal's structure and ground state.", "The gap in r²SCAN is typically 20 to 30% too narrow, by our tests."], "caution": "Some of these results are doubtful; see the notes after them.", "structure": {"cell": {"a": 7.427, "c": 6.701}, "sites": [["K", "2c", "1/3", "2/3", 0], ["Pt", "1b", 0, 0, 0.5], ["C", "6k", 0.2204, 0, 0.3256], ["N", "6k", 0.3457, 0, 0.2233]], "relaxed_in": "r²SCAN", "starting_structure": "a measured one from the Crystallography Open Database"}, "values": {"filled_shells": {"K 3p": {"electrons_per_atom": 6.0, "centre_eV": -9.64, "lower_mark_eV": -9.7, "upper_mark_eV": -9.6}, "Pt 5d": {"electrons_per_atom": 8.2, "centre_eV": -3.84, "lower_mark_eV": -6.8, "upper_mark_eV": -0.2}, "C 2p": {"electrons_per_atom": 2.6, "centre_eV": -1.89, "lower_mark_eV": -6.0, "upper_mark_eV": -0.3}, "N 2p": {"electrons_per_atom": 3.6, "centre_eV": -0.95, "lower_mark_eV": -2.5, "upper_mark_eV": -0.2}}, "shares_within_0.3_eV_of_the_valence_band_top_percent": {"N 2p": 51, "Pt 5d": 26, "C 2p": 22, "the rest": 1}, "shares_within_0.3_eV_of_the_conduction_band_bottom_percent": {"Pt 5d": 31, "C 2p": 14, "N 2p": 4, "the rest": 51}, "shares_of_the_highest_filled_state_percent": {"N 2p": 51, "Pt 5d": 26, "C 2p": 22}, "shares_of_the_lowest_empty_state_percent": {"Pt 5d": 31, "C 2p": 14, "N 2p": 3, "the rest": 51}}, "ground_state": {"method": "r²SCAN", "program": "our DFT code", "energy_above_hull_meV_per_atom": 193, "magnetic_order": "none"}, "notes_on_the_results": {"notes": ["The highest energy at which K 3p holds most of the states is −9.55 eV, and the next band begins 1.85 eV above that.", "The rest of the states lies in shells that aren't named, such as most elements' outer s, or in no orbital, as between the atoms. At the conduction-band bottom it is so large that the named shells are a poor description. Most metals' empty p shells aren't projected on, so their neighbours' counts and shares take in part of that weight."]}, "run_times": {"this_property": ["Our DFT code, r²SCAN single point with density of states (15 atoms, 4×4×4 k-mesh, 9×9×9 k-mesh for the density of states): 16 s on 16 vCPUs (AMD EPYC)."]}}